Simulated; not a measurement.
{"formula": "Cu2AuZn2", "space_group": "P4/mbm", "property": "Mössbauer parameters", "of": {"nucleus": "197Au"}, "method": {"name": "r²SCAN", "program": "dft", "known_error": "In our tests on ten salts, and no alloy, its splittings missed the measured ones by 0.4 mm/s on average, and by as much where they were small."}, "notes": ["The parameters are for atoms at rest. They are calculated with harder PAW data than usual. Velocities are for the γ ray of 77.3 keV. The splitting has the sign of eQVzz, for the ground level's tabulated quadrupole moment Q of +547 mb (Stone, IAEA, INDC(NDS)-0833, 2021).", "Spin–orbit coupling is left out, which can move the gradients at and beside Au. In our tests it moved some heavy elements' by next to nothing, and Bi's in Bi₂Se₃ by over half."], "structure": {"cell": {"a": 6.98, "c": 2.799}, "sites": [["Cu", "4g", 0.126, 0.626, 0], ["Au", "2a", 0, 0, 0], ["Zn", "4h", 0.3303, 0.8303, 0.5]], "relaxed_in": "r²SCAN", "starting_structure": "a calculated one from the Alexandria database"}, "values": {"sites": {"Au": {"isomer_shift_mm_per_s": null}}}, "ground_state": {"method": "r²SCAN", "program": "dft", "energy_above_hull_meV_per_atom": 67, "magnetic_order": "none"}, "notes_on_the_results": {"notes": ["At Au the isomer shift comes out as +0.96 mm/s.", "At Au the calculation gives a quadrupole splitting of +0.02 mm/s, from Vzz = +0.169 along c (towards a neighbouring Au) and η = 0 (a coarser mesh of k-points changes it by 0.07 mm/s), with Vzz in 10²¹ V/m². The mesh changes the quadrupole splitting by more than its size, so it isn't given as a value.", "By Löwdin's projections, Au's d orbitals hold 9.77 electrons, and dxy + dx²−y² − (dxz + dyz)/2 − dz² is −0.01, with z along the axis of Vzz. These counts move charge from anions to cations, so they compare only between sites with like neighbours, and to about 0.03 electron. A positive imbalance makes Vzz more positive, but uneven p orbitals, which aren't counted, often outweigh it.", "The isomer shift is against a source in Pt, from the density at the nucleus by a straight line that is fitted to the measured shifts of 12 sites. It misses those by nearly a fifth of their range, so the shift isn't given as a value.", "The remaining notes are on the crystal's structure and ground state.", "Another structure of this formula, one from Alexandria in space group C2/m, lies 57 meV per atom below the crystal."]}, "run_times": {"this_property": ["r²SCAN single point with electric field gradients (10 atoms, 2,916 k-points, 800 eV cutoff): 1.7 min on 16 vCPUs (Intel Xeon).", "r²SCAN single point with electric field gradients (10 atoms, 1,372 k-points, 800 eV cutoff): 2.6 min on 4 vCPUs (Intel Xeon).", "r²SCAN single point (10 atoms, 600 k-points): 51 s on 4 vCPUs (Intel Xeon).", "Together these used 41 vCPU-minutes."]}}